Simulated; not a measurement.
{"formula": "Sr2MgIr4Sb3", "space_group": "P-4m2", "property": "relaxed structure and formation energy", "method": {"name": "r²SCAN", "program": "our DFT code", "known_error": "On compounds other than oxides and halides in our tests, it missed measured formation enthalpies by 0.06 eV per atom and volumes by 1.6% on average. Its competing phases and elements may have used any of our builds. Put on one zero, their energies agreed within 0.13 meV per atom in nine of ten, but about one magnetic run in fifty ended in another state."}, "notes": ["A learned potential took the relaxation's first steps, and DFT finished it. No distortion of lower symmetry was looked for, except any that an order of spins or orbitals brings, so the crystal may be unstable against one.", "The values with spin–orbit coupling rest on a further run, with no atom moved. All the others leave it out. In our tests on six compounds, our DFT code and VASP differed by 0.01 eV per atom on average in the coupling's effect on the formation energy.", "The hull is built from a list of measured and predicted phases of these elements, in the same method. Most of those were relaxed by a learned potential and then loosely by DFT, which in a few left the potential's cell as it was.", "In our tests the cohesive energies of 22 transition metals missed by 0.4 eV per atom on average, and a compound carries its elements' errors in proportion.", "The states at the Fermi level are averaged over about 0.1 eV.", "A label such as Ir1 counts that element's sites, in the structure's order.", "Our list of phases has no other structure of this formula, so none was compared."], "values": {"formation_energy_eV_per_atom": -0.594, "energy_above_hull_meV_per_atom": 61, "cohesive_energy_eV_per_atom": 4.74, "band_gap_eV": 0.0, "states_at_fermi_level_per_eV_per_atom": 0.65, "unenhanced_sommerfeld_coefficient_mJ_per_K2_per_mol_of_atoms": 1.53, "density_g_per_cm3": 10.34, "volume_Å3_per_atom": 21.43, "magnetic_order": "none", "formation_energy_with_spin_orbit_eV_per_atom": -0.57, "band_gap_with_spin_orbit_eV": 0.0, "states_at_fermi_level_with_spin_orbit_per_eV_per_atom": 0.59, "dimensions_of_bonding": 3, "is_polar": false, "nearest_neighbours_Å": {"Ir–Sb": 2.6, "Mg–Ir": 2.65, "Sr–Ir": 3.35}, "neighbours": {"Sr": "8 Ir (4 at 3.35 and 4 at 3.57 Å), 6 Sb (4 at 3.37 and 2 at 3.53 Å) and 2 Mg at 3.53 Å", "Mg": "4 Ir at 2.65 Å, 4 Sb at 3.10 Å and 4 Sr at 3.53 Å [distorted cuboctahedron]", "Ir1 and Ir2": "4 Sb at 2.65 Å, 4 Ir at 3.10 Å and 4 Sr at 3.57 Å", "Ir3": "3 Sb (1 at 2.60 and 2 at 2.65 Å), 2 Mg at 2.65 Å and 4 Sr at 3.35 Å", "Sb1": "4 Ir at 2.65 Å, 4 Mg at 3.10 Å and 4 Sr at 3.53 Å [distorted cuboctahedron]", "Sb2": "5 Ir (1 at 2.60 and 4 at 2.65 Å) and 4 Sr at 3.37 Å"}, "lowest_mixture_of_other_formulas": [{"formula": "MgIr3", "space_group": "Imm2", "share_of_atoms": 0.37, "formation_energy_eV_per_atom": -0.28, "structure_is_by_analogy": true}, {"formula": "Sr5Sb4", "space_group": "Cmce", "share_of_atoms": 0.36, "formation_energy_eV_per_atom": -1.251, "structure_is_by_analogy": true}, {"formula": "IrSb2", "space_group": "P2_1/c", "share_of_atoms": 0.21, "formation_energy_eV_per_atom": -0.434, "structure_is_from": "the Materials Project"}, {"formula": "MgIr7", "space_group": "Fm-3m", "share_of_atoms": 0.06, "formation_energy_eV_per_atom": -0.155, "structure_is_from": "Alexandria"}], "energy_above_that_mixture_meV_per_atom": 61}, "structure": {"cell": {"a": 4.38, "c": 11.166}, "sites": [["Sr", "2g", 0, 0.5, 0.2477], ["Mg", "1a", 0, 0, 0], ["Ir", "1c", 0.5, 0.5, 0.5], ["Ir", "1d", 0, 0, 0.5], ["Ir", "2g", 0, 0.5, 0.8658], ["Sb", "1b", 0.5, 0.5, 0], ["Sb", "2g", 0, 0.5, 0.633]], "relaxed_in": "r²SCAN", "before_relaxation": {"source": "a calculated one from the Alexandria database", "space_group": "P-4m2", "cell": {"a": 4.406, "c": 11.294}, "sites": [["Sr", "2g", 0, 0.5, 0.248], ["Mg", "1a", 0, 0, 0], ["Ir", "1c", 0.5, 0.5, 0.5], ["Ir", "1d", 0, 0, 0.5], ["Ir", "2g", 0, 0.5, 0.8653], ["Sb", "1b", 0.5, 0.5, 0], ["Sb", "2g", 0, 0.5, 0.633]]}}, "notes_on_the_results": {"notes": ["The formation energy is relative to fcc Sr (ferromagnetic in r²SCAN, unlike the real metal; the moments lower that metal by about 8 meV per Sr atom), hcp Mg, fcc Ir and rhombohedral Sb.", "No lower state came from starting with parallel or opposed spins."]}, "run_times": {"relaxation_and_ground_state": ["The learned potential PET-MAD, first guess at the structure, which DFT may not use (10 atoms): 20 s on 4 vCPUs (Intel Xeon).", "Our DFT code, r²SCAN single point, 11 runs: from 14 s (10 atoms, 144 k-points, light settings) to 37 s (20 atoms, 72 k-points, spin-polarised, light settings) on 4 vCPUs (AMD EPYC), summing to 4.3 min.", "Our DFT code, r²SCAN single point (20 atoms, 72 k-points, spin-polarised, light settings): 18 s on 16 vCPUs (AMD EPYC).", "Our DFT code, r²SCAN relaxation (10 atoms, 196 k-points, 6 steps): 13 s on 16 vCPUs (AMD EPYC).", "Our DFT code, r²SCAN single point with band energies (10 atoms, 200 k-points, bands at 121 k-points): 14 s on 16 vCPUs (AMD EPYC).", "Our DFT code, r²SCAN single point with density of states (10 atoms, 147 k-points, 1,176-point k-mesh for the density of states): 14 s on 16 vCPUs (AMD EPYC).", "Our DFT code, r²SCAN+SOC single point with density of states (10 atoms, 147 k-points, 1,176-point k-mesh for the density of states): 47 s on 16 vCPUs (AMD EPYC).", "Together these used 47 vCPU-minutes."]}}